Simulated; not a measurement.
{"material": "amorphous Zn₅₃Sn₂₆Ga₂₁ oxide", "family": "amorphous oxide semiconductors", "design": {"base": "Zn", "second": "Ga", "second_percent": 21, "third": "Sn", "third_percent": 26, "fourth": null, "fourth_percent": 0}, "nominal_atomic_percent": {"Ga": 8.88, "O": 57.72, "Sn": 10.99, "Zn": 22.41}, "method": "One cell of this glass, which learned potentials quenched from the melt and DFT then relaxed. One cell's values scatter about the glass's. Springs kept the hot anions from pairing. So fast a quench leaves more disorder than a real glass has, and the composition may really crystallise or unmix. VASP then calculated the cells in r²SCAN+rVV10 at one k-point, without spin. A cell counts as relaxed if no force is over 0.15 eV/Å. A learned potential proposes how the ions follow a strain or a field, and directions in which it slides are pinned. That can leave one cell's modulus a fifth too high. The moduli are Voigt's averages, an upper bound. Neighbours are counted within 1.32 times the cation's usual distance to its three nearest anions, and their means are over the cations. The mean bond length averages each kind of bond's median. The formation energy is from the elements' crystals and molecules, whose runs had their own cutoff and k-meshes, with no correction. The electrons' responses are plain r²SCAN's. ε∞ is from our DFT code, by perturbation theory on a 3×3×3 mesh, with the cells as VASP had relaxed them. The ions' part of κ is VASP's, with Born charges from a finite field at one k-point. The spectrum is VASP's, of independent electrons on a 3×3×3 mesh, with the empty bands raised by HSE06's shift. Tauc's line is fitted where α is 30,000 to 200,000 per cm, and no gap is given where it ends well below the cells' lowest transitions. The index is at 633 nm, from our DFT code's ε∞, with that spectrum's dispersion.", "check_against_measurements": {"summary": "Against measurements on dense films and bulk glasses of oxides and oxynitrides, this method's mean error, and its root-mean-square error in a change, were: density 1% low and 5% (45 cases); Young's modulus 18% low and 21% (29 cases); index 1% high and 3% (34 cases); dielectric constant κ 3% low and 37% (76 cases); Tauc gap 13% low and 23% (31 cases, and 1 with no value). Over amorphous materials of all sorts, they were 1% high and 2% for 50 bond lengths, and 1% high and 13% for 53 coordination numbers. No formation energy or thermal conductivity was compared. Those cases had ε∞ from VASP's finite field at one k-point, so the index and κ with our DFT code's ε∞ haven't been compared with measurements.", "properties": {"density": {"bar": "met", "least_change_taken_as_resolved": "12%"}, "Young's modulus": {"bar": "missed, with an error in a change of 21% (23% among films), against a bar of 11% and 64% for predicting no change", "least_change_taken_as_resolved": "26%"}, "refractive index": {"bar": "missed, with an error in a change of 4.1% among films, against a bar of 3.5% and 19% for predicting no change", "least_change_taken_as_resolved": "7%"}, "dielectric constant κ": {"bar": "missed, with an error in a change of 37% (45% among films), against a bar of 15% and 90% for predicting no change", "least_change_taken_as_resolved": "57%"}, "mean bond length": {"bar": "missed, with an error in a change of 2.7% among films, against a bar of 2% and 22% for predicting no change", "least_change_taken_as_resolved": "4%"}, "mean coordination number": {"bar": "missed, with an error in a change of 13% (15% among films), against a bar of 10% and 69% for predicting no change", "least_change_taken_as_resolved": "17%"}}}, "atoms_in_the_cell": {"Ga": 10, "O": 60, "Sn": 11, "Zn": 23}, "density_g_per_cm3": 5.764, "youngs_modulus_gpa": 95.909, "mean_coordination": 4.614, "mean_bond_length_angstrom": 1.99, "formation_energy_ev_per_atom": -1.709, "static_dielectric_constant": 12.237, "refractive_index": 2.074, "bulk_modulus_gpa": 96.432, "shear_modulus_gpa": 35.942, "electronic_dielectric_constant": 4.08, "hse06_gap_between_levels_at_gamma_ev": 2.338, "failures": [], "structure_from_the_learned_potential": {"cubic_cell_side_angstrom": 10.955, "positions_angstrom": {"Ga": [[1.695, 3.023, 1.232], [10.596, 1.0, 9.499], [7.698, 7.233, 6.277], [3.754, 5.267, 1.373], [5.503, 10.069, 8.911], [5.927, 4.279, 6.991], [9.709, 9.654, 2.307], [9.257, 9.408, 8.351], [6.594, 10.638, 1.227], [8.034, 5.492, 2.352]], "O": [[6.668, 10.505, 10.316], [6.518, 6.596, 2.625], [4.157, 6.847, 0.505], [7.882, 4.733, 3.956], [0.206, 8.716, 1.599], [3.81, 5.264, 3.214], [10.753, 8.955, 7.42], [5.319, 4.3, 1.046], [3.044, 9.758, 1.045], [8.202, 4.358, 0.772], [0.825, 10.615, 9.597], [5.289, 10.47, 5.285], [7.97, 0.988, 5.081], [5.036, 0.724, 1.644], [5.367, 8.437, 8.119], [6.398, 0.349, 7.833], [10.513, 4.585, 6.87], [2.137, 4.751, 0.614], [8.191, 9.075, 6.802], [5.923, 9.216, 2.207], [9.134, 0.349, 8.462], [3.523, 2.551, 10.729], [5.01, 2.672, 7.429], [8.915, 9.023, 3.842], [0.085, 5.337, 3.708], [1.53, 6.677, 6.964], [2.647, 10.334, 3.78], [9.345, 8.626, 9.974], [1.78, 1.178, 1.005], [6.963, 6.475, 10.468], [7.193, 5.905, 7.429], [1.611, 7.679, 9.794], [0.092, 10.595, 5.184], [3.738, 7.515, 5.13], [5.434, 2.792, 3.94], [2.366, 1.873, 8.013], [6.385, 7.72, 5.159], [0.47, 2.186, 5.708], [10.935, 2.748, 9.027], [9.156, 6.829, 1.751], [1.998, 4.431, 5.614], [6.194, 2.344, 10.31], [2.706, 9.564, 6.862], [10.736, 3.128, 1.156], [5.27, 4.781, 8.885], [2.087, 3.023, 3.051], [9.181, 1.639, 10.704], [3.875, 10.739, 9.418], [0.632, 7.836, 4.511], [10.387, 5.598, 10.054], [8.173, 3.612, 9.099], [8.388, 10.674, 1.52], [4.728, 4.959, 5.76], [2.301, 4.497, 8.511], [7.402, 3.402, 6.314], [7.453, 2.089, 2.334], [10.678, 0.274, 2.501], [3.254, 1.867, 5.311], [9.625, 2.538, 3.709], [9.439, 6.956, 5.774]], "Sn": [[9.36, 1.651, 1.884], [7.514, 2.836, 4.317], [6.601, 4.348, 10.447], [9.769, 3.773, 10.439], [7.508, 1.282, 9.318], [10.123, 8.896, 5.493], [1.102, 3.299, 7.251], [3.561, 3.609, 4.386], [0.302, 5.968, 5.568], [3.509, 0.59, 0.259], [3.76, 3.149, 8.885]], "Zn": [[0.246, 8.931, 10.561], [4.714, 8.786, 6.227], [1.512, 10.462, 2.173], [2.3, 8.791, 4.935], [6.012, 6.796, 8.807], [4.547, 10.341, 3.357], [10.872, 6.968, 2.665], [1.767, 0.709, 5.027], [1.577, 8.321, 7.909], [7.171, 8.291, 3.455], [5.891, 7.405, 1.032], [9.862, 1.13, 5.159], [5.17, 6.36, 4.193], [1.406, 5.681, 9.863], [3.175, 6.013, 6.306], [7.109, 10.597, 6.073], [0.387, 3.423, 3.952], [2.955, 8.2, 0.067], [8.7, 4.415, 7.332], [4.813, 1.211, 6.154], [8.999, 6.876, 10.745], [5.619, 2.614, 1.938], [2.291, 10.91, 8.175]]}}, "structure_relaxed_by_dft": {"cubic_cell_side_angstrom": 10.877, "positions_angstrom": {"Ga": [[1.749, 2.968, 1.139], [10.499, 1.005, 9.379], [7.642, 7.154, 6.257], [3.719, 5.292, 1.35], [5.472, 10.02, 8.91], [5.906, 4.268, 6.965], [9.687, 9.471, 2.323], [9.159, 9.363, 8.319], [6.698, 10.814, 1.321], [7.968, 5.501, 2.359]], "O": [[6.611, 10.592, 10.29], [6.463, 6.62, 2.609], [4.201, 6.835, 0.449], [7.719, 4.691, 3.936], [0.314, 8.633, 1.591], [3.768, 5.247, 3.19], [10.634, 8.749, 7.441], [5.264, 4.281, 1.057], [3.087, 9.625, 1.128], [8.13, 4.287, 0.828], [0.79, 10.522, 9.479], [5.256, 10.402, 5.225], [7.938, 0.931, 4.977], [4.885, 0.77, 1.68], [5.323, 8.398, 8.097], [6.306, 0.35, 7.735], [10.457, 4.543, 6.81], [2.085, 4.793, 0.612], [8.12, 8.99, 6.767], [5.994, 9.294, 2.19], [9.023, 0.386, 8.342], [3.338, 2.542, 10.73], [4.986, 2.677, 7.416], [8.852, 8.995, 3.887], [0.072, 5.256, 3.632], [1.518, 6.62, 6.912], [2.634, 10.279, 3.789], [9.237, 8.601, 9.949], [1.633, 1.062, 0.969], [6.928, 6.457, 10.418], [7.135, 5.83, 7.414], [1.593, 7.622, 9.721], [0.157, 10.489, 5.386], [3.708, 7.451, 5.098], [5.442, 2.747, 3.896], [2.363, 1.864, 7.977], [6.323, 7.677, 5.161], [0.453, 2.205, 5.557], [10.85, 2.759, 8.928], [9.117, 6.832, 1.762], [2.002, 4.41, 5.549], [5.983, 2.412, 10.111], [2.725, 9.488, 6.824], [10.696, 3.054, 1.133], [5.188, 4.816, 8.86], [2.131, 2.95, 2.975], [9.085, 1.656, 10.583], [3.824, 10.684, 9.378], [0.629, 7.764, 4.453], [10.291, 5.575, 9.975], [8.083, 3.6, 9.057], [8.552, 10.44, 1.294], [4.723, 4.916, 5.699], [2.317, 4.472, 8.428], [7.379, 3.323, 6.309], [7.315, 1.675, 2.08], [10.586, 0.23, 2.75], [3.261, 1.88, 5.321], [9.437, 2.552, 3.552], [9.362, 6.847, 5.694]], "Sn": [[9.343, 1.515, 1.798], [7.459, 2.785, 4.331], [6.541, 4.374, 10.396], [9.703, 3.754, 10.387], [7.396, 1.361, 9.191], [10.066, 8.793, 5.51], [1.124, 3.262, 7.157], [3.554, 3.584, 4.345], [0.323, 5.897, 5.493], [3.425, 0.538, 0.305], [3.763, 3.132, 8.894]], "Zn": [[0.228, 8.869, 10.474], [4.681, 8.735, 6.192], [1.494, 10.337, 2.211], [2.288, 8.729, 4.903], [5.888, 6.754, 8.793], [4.526, 10.343, 3.309], [0.011, 6.873, 2.594], [1.779, 0.716, 5.009], [1.589, 8.26, 7.859], [7.1, 8.309, 3.487], [5.867, 7.546, 1.05], [9.848, 1.031, 4.93], [5.14, 6.331, 4.157], [1.391, 5.646, 9.751], [3.181, 5.96, 6.295], [7.071, 10.486, 5.997], [0.371, 3.353, 3.81], [2.924, 8.141, 0.057], [8.669, 4.383, 7.301], [4.793, 1.174, 6.186], [8.916, 6.855, 10.667], [5.547, 2.606, 1.916], [2.27, 10.834, 8.099]]}}, "run_times": ["r²SCAN response to a field in our DFT code, 4 runs (97 to 104 atoms): 26 to 36 s each on one H100."]}